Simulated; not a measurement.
{"series": "RuF5* + Si* → RuF4* + SiF*, on the clean faces of conductors", "what_changes": "the face", "about": "These values are gathered from the members' own records, and the series may have further members that aren't given here. A pair of members is compared in the methods that have both. The methods disagree on it if two put it in opposite orders, each by more than any stated margin, and it's otherwise too close to tell if one is within that margin. Signs are counted likewise. A percentage is null where the mean size is within the margin. Agreement between methods doesn't show that they're right.", "quantities": [{"quantity": "the reaction's energy, in eV", "methods_and_checks": ["Plane-wave PAW DFT. rev-vdW-DF2 made the structures and vibrations, from starts that learned potentials proposed, and r²SCAN+rVV10, optB88-vdW and RPBE are single points on those structures. optB88-vdW is close kin to rev-vdW-DF2, so their agreement shows little, and RPBE has no dispersion, so it binds large fragments too weakly. A star marks what is adsorbed. Each fragment is alone in its cell on a clean face, where a film that grows is crowded and rough. Energies are electronic, with no zero-point energy unless they say so. Against 9 binding energies of H, O and small molecules on Ru, Rh and Ir, derived from measurements, the mean absolute error was 0.33 eV (29% of the mean size) in rev-vdW-DF2, 0.49 (43%) in r²SCAN+rVV10, 0.33 (29%) in optB88-vdW and 0.29 (25%) in RPBE. In rev-vdW-DF2, all of them were too strong. RPBE's error is mostly that of NH₃ and two alkanes, which it binds too weakly or not at all. In rev-vdW-DF2, 7 differences between them of over 0.2 eV (0.61 on average) were 25% off, and 100% had the right sign. So rev-vdW-DF2 missed our pass mark (0.2 eV and 25%, with differences under 50% off and 85% right in sign). Trends between faces are barely tested. No measured case had a halogen, a precursor or a large ligand, or was on Mo or a compound. In all 26 whole reactions that were checked against tabulated enthalpies (of metal halides, carbonyls and RuO₄), all four methods put the way from the gaseous precursor to the film too far uphill, by a mean 1.6 to 1.9 eV a molecule (47% to 57% of the mean size). Their spread doesn't show this error, and how it's shared among the steps is unknown."], "members": [{"member": "CsCl-type RuSi(110)", "rev-vdW-DF2": -1.68, "r²SCAN+rVV10": -1.36, "optB88-vdW": -1.57, "RPBE": -1.33}, {"member": "Ru(0001)", "rev-vdW-DF2": -1.61, "r²SCAN+rVV10": -1.63, "optB88-vdW": -1.66, "RPBE": -1.71}], "agreement": {"margin": 0.05, "all methods but RPBE": {"on_each_member's_sign": {"agree": 2, "disagree": 0}, "on_each_pair's_order": {"agree": 0, "disagree": 1}}, "all methods": {"on_each_member's_sign": {"agree": 2, "disagree": 0}, "on_each_pair's_order": {"agree": 0, "disagree": 1}}, "r²SCAN+rVV10 against rev-vdW-DF2": {"on_each_member's_sign": {"agree": 2, "disagree": 0}, "on_each_pair's_order": {"agree": 0, "disagree": 1}, "mean_difference": 0.15, "mean_absolute_difference_as_percent_of_the_mean_size": 10.3, "mean_absolute_difference_in_changes_between_members_as_percent_of_their_mean_size": 485.7}, "optB88-vdW against rev-vdW-DF2": {"on_each_member's_sign": {"agree": 2, "disagree": 0}, "on_each_pair's_order": {"agree": 0, "disagree": 1}, "mean_difference": 0.03, "mean_absolute_difference_as_percent_of_the_mean_size": 4.9, "mean_absolute_difference_in_changes_between_members_as_percent_of_their_mean_size": 228.6}, "RPBE against rev-vdW-DF2": {"on_each_member's_sign": {"agree": 2, "disagree": 0}, "on_each_pair's_order": {"agree": 0, "disagree": 1}, "mean_difference": 0.125, "mean_absolute_difference_as_percent_of_the_mean_size": 13.7, "mean_absolute_difference_in_changes_between_members_as_percent_of_their_mean_size": 642.9}}}, {"quantity": "the barrier, as the rise from the reactants to the highest of them, the top and the products, in eV", "methods_and_checks": ["Plane-wave PAW DFT. rev-vdW-DF2 made the structures and vibrations, from starts that learned potentials proposed, and r²SCAN+rVV10, optB88-vdW and RPBE are single points on those structures. optB88-vdW is close kin to rev-vdW-DF2, so their agreement shows little, and RPBE has no dispersion, so it binds large fragments too weakly. A star marks what is adsorbed. Each fragment is alone in its cell on a clean face, where a film that grows is crowded and rough. Energies are electronic, with no zero-point energy unless they say so. Against 15 barriers of small molecules on Ru, Rh, Ir and NiAl, derived from measurements (three are those of functionals that match molecular beams, one of them RPBE), the mean absolute error was 0.41 eV (46% of the mean size) in rev-vdW-DF2, 0.50 (55%) in r²SCAN+rVV10, 0.35 (39%) in optB88-vdW and 0.16 (18%) in RPBE. On average rev-vdW-DF2 put the 7 from the gas 0.56 eV (77%) too low, the 5 splittings on the surface 0.29 eV (31%) too low and the 3 recombinations 0.28 eV (22%) too high. In rev-vdW-DF2, 29 differences between them of over 0.2 eV (0.87 on average) were 58% off, and 86% had the right sign. So rev-vdW-DF2 missed our pass mark (0.2 eV and 25%, with differences under 50% off and 85% right in sign). RPBE met it. Trends between faces are barely tested. No measured case had a halogen, a precursor or a large ligand, or was on Mo or a silicide. In all 26 whole reactions that were checked against tabulated enthalpies (of metal halides, carbonyls and RuO₄), all four methods put the way from the gaseous precursor to the film too far uphill, by a mean 1.6 to 1.9 eV a molecule (47% to 57% of the mean size). Their spread doesn't show this error, and how it's shared among the steps is unknown."], "members": [{"member": "CsCl-type RuSi(110)", "rev-vdW-DF2": 0.61, "r²SCAN+rVV10": 0.8, "optB88-vdW": 0.88, "RPBE": 1.11}, {"member": "Ru(0001)", "rev-vdW-DF2": 0.45, "r²SCAN+rVV10": 0.66, "optB88-vdW": 0.43, "RPBE": 0.47}], "agreement": {"margin": 0.05, "all methods but RPBE": {"on_each_member's_sign": {"agree": 2, "disagree": 0}, "on_each_pair's_order": {"agree": 1, "disagree": 0}}, "all methods": {"on_each_member's_sign": {"agree": 2, "disagree": 0}, "on_each_pair's_order": {"agree": 1, "disagree": 0}}, "r²SCAN+rVV10 against rev-vdW-DF2": {"on_each_member's_sign": {"agree": 2, "disagree": 0}, "on_each_pair's_order": {"agree": 1, "disagree": 0}, "mean_difference": 0.2, "mean_absolute_difference_as_percent_of_the_mean_size": 37.7, "mean_absolute_difference_in_changes_between_members_as_percent_of_their_mean_size": 12.5}, "optB88-vdW against rev-vdW-DF2": {"on_each_member's_sign": {"agree": 2, "disagree": 0}, "on_each_pair's_order": {"agree": 1, "disagree": 0}, "mean_difference": 0.125, "mean_absolute_difference_as_percent_of_the_mean_size": 27.4, "mean_absolute_difference_in_changes_between_members_as_percent_of_their_mean_size": 181.3}, "RPBE against rev-vdW-DF2": {"on_each_member's_sign": {"agree": 2, "disagree": 0}, "on_each_pair's_order": {"agree": 1, "disagree": 0}, "mean_difference": 0.26, "mean_absolute_difference_as_percent_of_the_mean_size": 49.1, "mean_absolute_difference_in_changes_between_members_as_percent_of_their_mean_size": 300.0}}}]}